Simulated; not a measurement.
{"formula": "Nb2Cr4Si3C3", "space_group": "C2/c", "property": "orbital make-up of the electronic states", "method": {"name": "r²SCAN, with Löwdin's projections of the states", "program": "our DFT code", "known_error": "In our tests on 61 crystals, our DFT code and VASP agreed within 0.05 eV on a centre and 1 point on a share nine times in ten, but another choice of orbitals often changes a share by 10 to 60% of itself, and typically moves a centre by 0.1 eV, or by 0.3 for an early metal's d and 0.7 for a metal's p."}, "notes": ["Our DFT code projects the states on free atoms' orbitals, made orthogonal by Löwdin's method, and our own script averages over energy, so counts and shares are approximate.", "A shell's centre is the mean energy of the middle 80% of its filled states, over all its element's atoms, and its marks are the means around their 10% and 90% points. Its count includes its share of the bonds, so a formally empty shell has one too.", "Energies are from the Fermi level, and states are counted down to −17 eV. A shell may have gaps between its marks, so its centre is a mean and needn't be a level. Weight in a distant band can pull a mark far out, and the centre too.", "Densities of states are of both spins, and are converged to about 5%, except beside narrow peaks and in dips. Those at the Fermi level are averaged over about 0.1 eV, so beside a steep edge they take in its tail.", "The rest of the states lies in shells that aren't named, such as most elements' outer s, or in no orbital, as between the atoms. Most metals' empty p shells aren't projected on, so their neighbours' counts and shares take in part of that weight.", "The remaining notes are on the crystal's structure and ground state.", "r²SCAN puts the magnetic metals Cr, Fe and Co too low in energy beside many of their compounds, so one that has been made can seem unstable, most of all where that element is among its competing phases.", "r²SCAN can give a metal moments that are too large, or that the real one lacks, and can choose the wrong order."], "structure": {"cell": {"a": 8.792, "b": 5.065, "c": 12.499, "beta": 103.65}, "sites": [["Nb", "8f", 0.044, 0.0824, 0.8842], ["Cr", "8f", 0.111, 0.4124, 0.084], ["Cr", "8f", 0.2242, 0.4172, 0.416], ["Si", "4e", 0, 0.4702, 0.25], ["Si", "8f", 0.2215, 0.1355, 0.2494], ["C", "4c", 0.25, 0.25, 0], ["C", "8f", 0.0835, 0.2504, 0.5001]], "relaxed_in": "r²SCAN", "starting_structure": "a calculated one from the Open Quantum Materials Database"}, "values": {"filled_shells": {"Nb 4d": {"electrons_per_atom": 4.2, "centre_eV": -3.7, "lower_mark_eV": null, "upper_mark_eV": -0.7}, "Cr 3d": {"electrons_per_atom": 5.2, "centre_eV": -2.88, "lower_mark_eV": -7.0, "upper_mark_eV": -0.5}, "Si 3p": {"electrons_per_atom": 2.8, "centre_eV": -4.89, "lower_mark_eV": null, "upper_mark_eV": -2.0}, "C 2p": {"electrons_per_atom": 3.2, "centre_eV": -5.04, "lower_mark_eV": -6.7, "upper_mark_eV": -3.0}}, "states_at_the_fermi_level_per_eV_per_atom": 0.54, "mean_states_per_eV_per_atom_in_ranges_from_the_fermi_level": {"−1.5 to 0 eV": 0.55, "−0.3 to 0 eV": 0.53, "0 to 0.3 eV": 0.49, "0 to 1.5 eV": 0.66}, "shares_at_the_fermi_level_percent": {"Cr 3d": 64, "Nb 4d": 22, "Si 3p": 5, "C 2p": 4, "the rest": 5}, "states_at_the_fermi_level_per_eV_per_atom_of_its_element": {"Nb 4d": 0.72, "Cr 3d": 1.04, "Si 3p": 0.1, "C 2p": 0.078}}, "ground_state": {"method": "r²SCAN", "program": "our DFT code", "energy_above_hull_meV_per_atom": 82, "magnetic_order": "antiferromagnetic"}, "notes_on_the_results": {"notes": ["Part of Nb 4d lies far down, among the s bands, which pull its lower mark down to −8.9 eV, so that isn't given as a value.", "Part of Si 3p lies far down, among the s bands, which pull its lower mark down to −9.6 eV, so that isn't given as a value.", "Within 1.5 eV of the Fermi level the density of states, per eV and atom and averaged over about 0.1 eV, is highest (0.79) at +1.30 eV. Within 1.5 eV of the Fermi level it is lowest (0.45) at +0.25 eV."]}, "run_times": {"this_property": ["Our DFT code, r²SCAN single point with density of states (24 atoms, 8×8×8 k-mesh, 15×15×15 k-mesh for the density of states, spin-polarised): 25 min on 16 vCPUs (Intel Xeon)."]}}